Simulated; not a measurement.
{"material": "amorphous In₆₆Mg₁₉Sn₁₅ oxide", "family": "amorphous oxide semiconductors", "design": {"base": "In", "second": "Sn", "second_percent": 15, "third": "Mg", "third_percent": 19, "fourth": null, "fourth_percent": 0}, "nominal_atomic_percent": {"In": 26.61, "Mg": 7.66, "O": 59.68, "Sn": 6.05}, "method": "One cell of this glass, which learned potentials quenched from the melt and DFT then relaxed. One cell's values scatter about the glass's. Springs kept the hot anions from pairing. So fast a quench leaves more disorder than a real glass has, and the composition may really crystallise or unmix. VASP then calculated the cells in r²SCAN+rVV10 at one k-point, without spin. A cell counts as relaxed if no force is over 0.15 eV/Å. A learned potential proposes how the ions follow a strain or a field, and directions in which it slides are pinned. That can leave one cell's modulus a fifth too high. The moduli are Voigt's averages, an upper bound. Neighbours are counted within 1.32 times the cation's usual distance to its three nearest anions, and their means are over the cations. The mean bond length averages each kind of bond's median. The formation energy is from the elements' crystals and molecules, whose runs had their own cutoff and k-meshes, with no correction. The electrons' responses are plain r²SCAN's. The spectrum is of independent electrons on a finer mesh, with the empty bands raised by HSE06's shift. Tauc's line is fitted where α is 30,000 to 200,000 per cm, and no gap is given where it ends well below the cells' lowest transitions. The index is at 633 nm, from ε∞ in a finite field, with that spectrum's dispersion.", "check_against_measurements": {"summary": "Against measurements on dense films and bulk glasses of oxides and oxynitrides, this method's mean error, and its root-mean-square error in a change, were: density 1% low and 5% (45 cases); Young's modulus 18% low and 21% (29 cases); index 1% high and 3% (34 cases); dielectric constant κ 3% low and 37% (76 cases); Tauc gap 13% low and 23% (31 cases, and 1 with no value). Over amorphous materials of all sorts, they were 1% high and 2% for 50 bond lengths, and 1% high and 13% for 53 coordination numbers. No formation energy or thermal conductivity was compared.", "properties": {"density": {"bar": "met", "least_change_taken_as_resolved": "12%"}, "Young's modulus": {"bar": "missed, with an error in a change of 21% (23% among films), against a bar of 11% and 64% for predicting no change", "least_change_taken_as_resolved": "26%"}, "refractive index": {"bar": "missed, with an error in a change of 4.1% among films, against a bar of 3.5% and 19% for predicting no change", "least_change_taken_as_resolved": "7%"}, "dielectric constant κ": {"bar": "missed, with an error in a change of 37% (45% among films), against a bar of 15% and 90% for predicting no change", "least_change_taken_as_resolved": "57%"}, "mean bond length": {"bar": "missed, with an error in a change of 2.7% among films, against a bar of 2% and 22% for predicting no change", "least_change_taken_as_resolved": "4%"}, "mean coordination number": {"bar": "missed, with an error in a change of 13% (15% among films), against a bar of 10% and 69% for predicting no change", "least_change_taken_as_resolved": "17%"}}}, "atoms_in_the_cell": {"In": 26, "Mg": 8, "O": 59, "Sn": 6}, "density_g_per_cm3": 6.435, "youngs_modulus_gpa": 121.405, "mean_coordination": 5.625, "mean_bond_length_angstrom": 2.128, "formation_energy_ev_per_atom": -1.974, "bulk_modulus_gpa": 115.514, "shear_modulus_gpa": 45.819, "failures": [], "structure_from_the_learned_potential": {"cubic_cell_side_angstrom": 10.764, "positions_angstrom": {"In": [[9.982, 1.177, 4.931], [3.339, 6.998, 7.306], [5.197, 3.862, 7.484], [8.517, 6.794, 3.263], [5.212, 1.837, 4.938], [5.468, 5.918, 10.138], [0.231, 4.374, 3.524], [7.204, 2.483, 10.368], [8.763, 5.42, 0.348], [4.132, 9.621, 4.975], [7.615, 9.839, 3.923], [10.223, 2.949, 8.397], [7.77, 9.06, 0.015], [7.997, 3.948, 5.6], [8.19, 1.86, 2.398], [5.069, 7.88, 2.129], [1.889, 2.503, 6.446], [0.081, 8.078, 9.403], [2.186, 1.272, 2.906], [2.157, 8.799, 1.641], [5.289, 0.584, 1.903], [7.255, 0.742, 7.322], [3.991, 8.749, 10.106], [1.006, 10.159, 6.481], [9.042, 8.573, 6.619], [1.861, 0.531, 10.485]], "Mg": [[9.49, 0.134, 9.231], [3.323, 5.119, 4.55], [2.971, 5.495, 1.605], [5.937, 8.939, 7.911], [1.806, 5.089, 9.355], [10.098, 9.699, 1.891], [4.065, 0.623, 7.806], [8.24, 6.089, 8.324]], "O": [[4.645, 4.597, 0.845], [4.13, 9.684, 1.282], [2.961, 10.032, 6.741], [7.015, 5.329, 4.381], [0.783, 2.69, 2.399], [7.298, 7.613, 7.41], [9.947, 6.807, 7.462], [4.792, 7.328, 8.749], [7.244, 4.833, 9.773], [1.693, 6.862, 8.66], [10.308, 5.071, 1.69], [10.438, 9.598, 7.981], [3.34, 7.212, 0.785], [0.315, 8.046, 2.332], [3.963, 0.649, 3.711], [5.661, 9.221, 3.54], [10.733, 8.881, 5.197], [0.107, 1.438, 6.995], [1.301, 4.075, 7.79], [4.622, 6.117, 3.116], [5.524, 0.062, 6.347], [4.44, 5.465, 6.199], [4.559, 3.571, 3.889], [8.525, 10.62, 5.819], [4.882, 10.155, 9.009], [6.669, 2.552, 6.328], [3.903, 4.68, 9.031], [2.082, 4.113, 0.272], [9.182, 2.982, 4.119], [1.437, 4.117, 5.215], [6.401, 2.842, 1.697], [1.323, 1.031, 4.832], [4.882, 8.064, 6.182], [3.514, 1.65, 1.033], [8.91, 2.96, 0.781], [9.347, 0.269, 3.139], [7.117, 0.446, 0.758], [0.161, 1.717, 10.095], [1.205, 10.699, 1.673], [2.822, 1.705, 9.073], [5.475, 2.494, 9.237], [10.37, 4.554, 9.793], [1.874, 9.232, 10.187], [1.911, 5.757, 3.217], [9.6, 4.181, 6.815], [8.95, 7.19, 9.995], [6.061, 7.825, 0.265], [3.915, 2.343, 6.606], [2.695, 8.615, 3.742], [9.801, 9.683, 10.711], [8.298, 8.635, 2.217], [10.174, 6.106, 4.524], [6.682, 1.0, 3.62], [7.328, 5.747, 1.863], [7.705, 9.928, 8.676], [8.452, 1.826, 8.732], [7.77, 7.884, 4.91], [6.926, 5.103, 7.096], [1.852, 6.707, 5.847]], "Sn": [[0.38, 5.483, 6.565], [5.819, 4.55, 2.633], [6.275, 6.638, 5.886], [3.801, 3.048, 10.337], [1.048, 7.476, 4.108], [0.163, 3.361, 0.611]]}}, "structure_relaxed_by_dft": {"cubic_cell_side_angstrom": 10.766, "positions_angstrom": {"In": [[9.988, 1.183, 4.934], [3.343, 7.024, 7.294], [5.208, 3.871, 7.49], [8.552, 6.792, 3.234], [5.212, 1.837, 4.942], [5.448, 5.925, 10.145], [0.232, 4.369, 3.542], [7.199, 2.463, 10.371], [8.744, 5.418, 0.342], [4.133, 9.62, 4.967], [7.62, 9.836, 3.926], [10.214, 2.956, 8.401], [7.786, 9.064, 0.006], [8.003, 3.955, 5.603], [8.189, 1.865, 2.41], [5.102, 7.872, 2.132], [1.896, 2.502, 6.471], [0.085, 8.082, 9.404], [2.186, 1.271, 2.909], [2.157, 8.791, 1.638], [5.286, 0.593, 1.899], [7.257, 0.742, 7.324], [4.022, 8.769, 10.119], [1.015, 10.157, 6.477], [9.044, 8.577, 6.618], [1.841, 0.527, 10.485]], "Mg": [[9.504, 0.139, 9.22], [3.323, 5.119, 4.56], [2.972, 5.497, 1.609], [5.934, 8.954, 7.89], [1.822, 5.101, 9.359], [10.106, 9.713, 1.889], [4.065, 0.626, 7.811], [8.221, 6.11, 8.332]], "O": [[4.641, 4.596, 0.85], [4.138, 9.686, 1.298], [2.971, 10.012, 6.752], [7.013, 5.315, 4.366], [0.784, 2.692, 2.403], [7.294, 7.628, 7.397], [9.936, 6.803, 7.466], [4.786, 7.341, 8.744], [7.227, 4.841, 9.764], [1.682, 6.864, 8.64], [10.271, 5.078, 1.718], [10.455, 9.595, 7.98], [3.351, 7.207, 0.782], [0.305, 8.04, 2.336], [3.96, 0.646, 3.716], [5.672, 9.202, 3.557], [10.736, 8.876, 5.202], [0.101, 1.433, 7.008], [1.3, 4.077, 7.807], [4.616, 6.117, 3.126], [5.529, 0.05, 6.347], [4.443, 5.465, 6.204], [4.546, 3.566, 3.891], [8.529, 10.625, 5.821], [4.903, 10.176, 9.01], [6.673, 2.554, 6.331], [3.897, 4.683, 9.035], [2.073, 4.117, 0.277], [9.187, 2.987, 4.118], [1.445, 4.109, 5.226], [6.4, 2.843, 1.705], [1.325, 1.02, 4.836], [4.885, 8.064, 6.168], [3.514, 1.651, 1.035], [8.906, 2.958, 0.784], [9.35, 0.271, 3.146], [7.118, 0.451, 0.75], [0.152, 1.723, 10.1], [1.205, 10.695, 1.677], [2.815, 1.701, 9.071], [5.472, 2.495, 9.237], [10.36, 4.563, 9.802], [1.887, 9.229, 10.179], [1.908, 5.753, 3.219], [9.618, 4.169, 6.799], [8.944, 7.2, 10.001], [6.063, 7.834, 0.252], [3.924, 2.338, 6.617], [2.69, 8.613, 3.743], [9.822, 9.694, 10.707], [8.299, 8.644, 2.205], [10.178, 6.104, 4.537], [6.68, 0.994, 3.624], [7.31, 5.765, 1.854], [7.72, 9.925, 8.668], [8.447, 1.829, 8.731], [7.79, 7.867, 4.892], [6.937, 5.113, 7.091], [1.856, 6.703, 5.847]], "Sn": [[0.387, 5.486, 6.585], [5.815, 4.551, 2.638], [6.281, 6.64, 5.866], [3.796, 3.045, 10.338], [1.045, 7.474, 4.114], [0.152, 3.37, 0.62]]}}, "run_times": ["melt and quench on the learned potential PET-MAD-S 1.6 (with VASP's single points, to correct its pressure), 6 runs (97 to 104 atoms): 3,124 to 6,714 s each on 16 vCPUs (AMD EPYC, Intel Xeon).", "r²SCAN+rVV10 relaxation in VASP, 6 runs (97 to 104 atoms): 372 to 2,052 s each on 16 vCPUs (AMD EPYC, Intel Xeon).", "r²SCAN response to a field in VASP, 4 runs (97 to 99 atoms): 1,275 to 2,802 s each on 16 vCPUs (AMD EPYC, Intel Xeon).", "r²SCAN+rVV10 force constants in VASP, 4 runs (97 to 99 atoms): 704 to 1,251 s each on 16 vCPUs (AMD EPYC, Intel Xeon).", "r²SCAN+rVV10 elastic constants in VASP, 6 runs (97 to 104 atoms): 1,161 to 2,991 s each on 16 vCPUs (AMD EPYC, Intel Xeon).", "HSE06 levels in VASP, 4 runs (97 to 99 atoms): 221 to 411 s each on 16 vCPUs (AMD EPYC).", "r²SCAN optical spectrum in VASP, 4 runs (97 to 99 atoms): 1,832 to 2,255 s each on 16 vCPUs (AMD EPYC)."]}